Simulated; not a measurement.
{"formula": "Sr2ZrVO6", "space_group": "P-1", "property": "a calculation that gave no result", "of": {"calculation": "magnetocrystalline anisotropy", "settings": {"functional": "r2SCAN", "self-consistent": false}}, "method": {"name": "magnetocrystalline anisotropy, for the crystal as relaxed in r²SCAN+U (U = 1 eV on V)", "program": "dft"}, "notes": ["The remaining notes are on the crystal's structure and ground state.", "The crystal's structure is within 0.1 Å of space group C2/m.", "r²SCAN+U can choose the wrong magnetic order, or give one to a crystal that really has none.", "A U can give moments to a compound with one d electron that really has none, as it does the metal SrVO₃, and VO₂, whose ions really pair.", "With a U, an order of the d orbitals can distort a crystal far more than it really does."], "structure": {"cell": {"a": 5.59, "b": 5.599, "c": 5.637, "alpha": 119.17, "beta": 119.09, "gamma": 91.09}, "sites": [["Sr", "2i", 0.2512, 0.7506, 0.5016], ["Zr", "1a", 0, 0, 0], ["V", "1e", 0.5, 0.5, 0], ["O", "2i", 0.2234, 0.3024, 0.9963], ["O", "2i", 0.2581, 0.2577, 0.5115], ["O", "2i", 0.2957, 0.7832, 0.9998]], "relaxed_in": "r²SCAN+U (U = 1 eV on V)", "starting_structure": "a calculated one from the Materials Project"}, "ground_state": {"method": "r²SCAN+U", "program": "dft", "energy_above_hull_meV_per_atom": 21, "magnetic_order": "antiferromagnetic"}, "notes_on_the_results": {"notes": ["The anisotropy is not settled, since second variation couldn't be solved, and self-consistent runs alone aren't made for an order of so low a symmetry. The finest k-mesh has 60 points, with a smearing of 0.05 eV.", "The remaining notes are on the crystal's structure and ground state.", "The crystal's relaxation began in space group Fm-3m with 10 atoms in the primitive cell, and didn't keep that symmetry."]}, "run_times": {"this_calculation": ["r²SCAN single point with force-theorem magnetic anisotropy, stopped by an error (20 atoms, 60 k-points, spin-polarised): 54 s on 16 vCPUs (AMD EPYC).", "r²SCAN single point (20 atoms, 60 k-points, spin-polarised): 35 s on 16 vCPUs (AMD EPYC).", "pymatgen, Ewald sums of magnetic dipoles: 1 s on 4 vCPUs (AMD EPYC).", "Together these used 24 vCPU-minutes."]}}